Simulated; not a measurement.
{"material": "amorphous Zn₀.₇Ti₀.₃O₁.₁₁N₀.₁₂ on monolayer MoTe₂", "family": "amorphous insulators on monolayer channels", "design": {"channel": "MoTe2", "host": "Zn", "guest": "Ti", "share": 0.3, "nitrogen": 0.1}, "what": "one periodic stack of amorphous Zn₀.₇Ti₀.₃O₁.₁₁N₀.₁₂ and monolayer MoTe₂, with two interfaces", "formula": "Mo12Ti23Zn54H8N10O89Te24", "method": "A stack is periodic, with one perfect trigonal prismatic sheet of 12 formula units between the two faces of a film of the insulator. The film was melted and quenched alone by the learned potential PET-MAD, with every mass set to 25 u, and four hydrogens on each face, which extra anions balance (two H₂O in an oxide). Restraints kept it within 21 Å, the anions apart, and each hydrogen on an anion near its face. That potential, with D3's dispersion, laid the sheet on the film and set the stack's height. Then r²SCAN+rVV10 relaxed its atoms for up to about eight steps at Γ, and r²SCAN at one other k-point lined up the sheet and the film's middle by the potentials at their atoms. The insulator's edges are medians over 6 cells of the glass alone, which PET-MAD quenched and r²SCAN relaxed. They are from PBE0 with 1/ε∞ of exact exchange, in one snapshot of PET-MAD's zero-point and 300 K vibrations. The sheet is cut from the 2H crystal, as r²SCAN+rVV10 relaxes that. Its edges are the free sheet's in HSE06, each moved as spin–orbit coupling moves r²SCAN's. The code is our DFT code, but for the crystal, the spin–orbit shifts and the glass's ε∞, which are VASP's.", "check_against_measurements": {"summary": "This method failed its check, against 20 barriers for holes by photoemission on MoS₂ and WS₂ of one or more layers. A change of insulator was 1.31 eV off (root mean square), where 0.5 was allowed and predicting no change gives 1.28. The values were 1.0 eV off, and the worst, one each of TiO₂ and ZnO, 2.5 eV. Three changes of channel on silica were 0.95 eV off, against 0.57. Six conduction edges by internal photoemission were from 0.4 eV too low to 1.4 eV too high. These figures are from before hydrogen was tethered to the anions in the melt. The channel's gap, which the barrier for electrons subtracts, is unchecked, as are the density, the permittivity and the bonds.", "properties": {}}, "caveats": ["The barriers rest on the dipoles of the film's faces, which the potential and the assumed amount of hydrogen set, and the standard errors leave that out. The potential feels no long-range field, and nothing keeps a film unpolarised. So a stack's barriers are for the film's middle, between faces whose own can differ by 2 eV. An insulator that is grown on a sheet may meet it quite differently, and its screening of the sheet's gap isn't included.", "A stack has a gap if r²SCAN gives it over 0.3 eV at its one k-point. The others are averaged in, and the mean is unsound if they are the majority.", "By our own rule, a cell is partly crystallised if its cations' strongest Bragg peak is over half a perfect crystal's. Glassy ones have 0.15 to 0.4 of it, and some lie between.", "The hybrid's gaps of these glasses can miss those of real films by about 2 eV either way. Silica's is 9.9 eV against a measured 8.9 (Afanas'ev and Stesmans, 2000).", "The quick quench leaves defects in some films, such as molecules of water, or silicon with under four anions."], "this_stack": {"electron_barrier_ev": 0.8, "hole_barrier_ev": 1.773, "r2scan_gap_at_one_k_point_ev": 1.498}, "mean_of_all_stacks": {"electron_barrier_ev": 0.998, "hole_barrier_ev": 1.577, "percent_with_a_gap": 100.0}, "partly_crystallised": false, "strongest_bragg_peak_of_the_cations": 0.157, "closest_pair_across_without_hydrogen": {"atoms": "Te–Zn", "angstrom": 2.77}, "hydrogens_on_no_anion": 0, "oxygens_with_two_or_more_hydrogens": 0, "quench_ps": 16.2, "structure_from_learned_potential": {"lattice_angstrom": [[12.271, 0.0, 0.0], [-6.135, 10.627, 0.0], [0.0, 0.0, 26.953]], "sites_fractional": [["Mo", 0.1453, 0.6747, 0.0703], ["Te", 0.8131, 0.3394, 0.0023], ["Te", 0.8113, 0.3393, 0.1365], ["Mo", 0.3136, 0.0075, 0.0703], ["Te", 0.9797, 0.6741, 0.0028], ["Te", 0.9786, 0.6726, 0.1371], ["Mo", 0.144, 0.173, 0.0703], ["Te", 0.8139, 0.8405, 0.0025], ["Te", 0.8123, 0.8397, 0.1371], ["Mo", 0.3133, 0.5072, 0.0703], ["Te", 0.9796, 0.1742, 0.0031], ["Te", 0.9785, 0.1735, 0.1373], ["Mo", 0.4805, 0.8405, 0.0694], ["Te", 0.1446, 0.5068, 0.0045], ["Te", 0.1448, 0.5069, 0.1362], ["Mo", 0.4815, 0.3388, 0.0699], ["Te", 0.1443, 0.0068, 0.0049], ["Te", 0.1454, 0.0068, 0.1365], ["Mo", 0.6478, 0.6743, 0.0693], ["Te", 0.3134, 0.3387, 0.004], ["Te", 0.3137, 0.3383, 0.1352], ["Mo", 0.8143, 0.0068, 0.0698], ["Te", 0.4795, 0.6724, 0.0029], ["Te", 0.482, 0.6753, 0.1357], ["Mo", 0.6463, 0.1736, 0.0693], ["Te", 0.3124, 0.8395, 0.0037], ["Te", 0.314, 0.8407, 0.1365], ["Mo", 0.814, 0.5067, 0.0695], ["Te", 0.479, 0.1722, 0.0027], ["Te", 0.481, 0.1731, 0.1369], ["Mo", 0.9777, 0.8389, 0.0702], ["Te", 0.6466, 0.5059, 0.0029], ["Te", 0.6477, 0.5071, 0.1361], ["Mo", 0.9776, 0.339, 0.0703], ["Te", 0.6474, 0.0065, 0.0028], ["Te", 0.6467, 0.007, 0.136], ["Zn", 0.7643, 0.3496, 0.6272], ["O", 0.625, 0.8281, 0.6753], ["Zn", 0.0277, 0.8718, 0.7945], ["O", 0.7076, 0.4532, 0.6612], ["Ti", 0.7378, 0.7071, 0.7487], ["Zn", 0.1197, 0.6348, 0.803], ["Zn", 0.4659, 0.5575, 0.4939], ["N", 0.1493, 0.3695, 0.4849], ["O", 0.0876, 0.1126, 0.5406], ["O", 0.1397, 0.5839, 0.4278], ["O", 0.8713, 0.7247, 0.7957], ["O", 0.1454, 0.883, 0.5427], ["Zn", 0.8532, 0.7388, 0.2784], ["O", 0.0537, 0.3526, 0.731], ["O", 0.5251, 0.4395, 0.3511], ["N", 0.9802, 0.3073, 0.8607], ["Zn", 0.0156, 0.2021, 0.5037], ["Ti", 0.3105, 0.9648, 0.8301], ["Zn", 0.0243, 0.3167, 0.6073], ["Zn", 0.3302, 0.359, 0.2417], ["O", 0.3196, 0.5116, 0.702], ["O", 0.7717, 0.5573, 0.2918], ["Zn", 0.104, 0.7327, 0.2829], ["O", 0.4613, 0.5593, 0.6208], ["O", 0.5657, 0.6319, 0.7276], ["Ti", 0.5973, 0.8534, 0.7491], ["O", 0.7162, 0.6431, 0.5932], ["O", 0.6601, 0.045, 0.6175], ["O", 0.3962, 0.6642, 0.4917], ["Ti", 0.7172, 0.404, 0.7236], ["O", 0.5252, 0.8109, 0.3031], ["O", 0.5625, 0.2575, 0.3008], ["O", 0.4277, 0.1496, 0.5137], ["Ti", 0.4702, 0.2302, 0.575], ["Zn", 0.882, 0.7635, 0.4446], ["O", 0.039, 0.3608, 0.3636], ["O", 0.2612, 0.4798, 0.3181], ["Zn", 0.1022, 0.913, 0.3661], ["Zn", 0.2978, 0.766, 0.6928], ["Zn", 0.4828, 0.4518, 0.7458], ["Ti", 0.395, 0.8403, 0.3153], ["O", 0.3506, 0.9536, 0.7583], ["O", 0.6784, 0.0582, 0.5025], ["Zn", 0.0465, 0.3791, 0.4329], ["Zn", 0.6448, 0.1659, 0.3248], ["Ti", 0.4929, 0.281, 0.464], ["Zn", 0.8633, 0.7269, 0.6313], ["Zn", 0.9363, 0.387, 0.3108], ["O", 0.6836, 0.1644, 0.3958], ["O", 0.8839, 0.3452, 0.4612], ["N", 0.1833, 0.0169, 0.814], ["Zn", 0.965, 0.1559, 0.8798], ["O", 0.885, 0.5201, 0.7394], ["O", 0.5693, 0.2447, 0.739], ["O", 0.8372, 0.4258, 0.3645], ["O", 0.8408, 0.8814, 0.6046], ["O", 0.5129, 0.9058, 0.4377], ["O", 0.4707, 0.0094, 0.3349], ["O", 0.9872, 0.0308, 0.901], ["O", 0.5127, 0.6527, 0.3865], ["O", 0.7399, 0.5689, 0.8732], ["Zn", 0.3115, 0.9533, 0.509], ["Ti", 0.7651, 0.326, 0.4169], ["N", 0.0306, 0.8442, 0.2642], ["O", 0.9548, 0.4171, 0.629], ["Zn", 0.8586, 0.5923, 0.3575], ["Zn", 0.1726, 0.4993, 0.2546], ["Zn", 0.4028, 0.1041, 0.2959], ["N", 0.4489, 0.4069, 0.4598], ["Ti", 0.153, 0.1416, 0.6031], ["Zn", 0.5958, 0.5337, 0.4148], ["Ti", 0.1451, 0.7325, 0.416], ["O", 0.2604, 0.7965, 0.8332], ["O", 0.7794, 0.2913, 0.6965], ["O", 0.738, 0.9298, 0.3821], ["Ti", 0.7377, 0.1381, 0.5582], ["O", 0.6359, 0.0171, 0.7414], ["O", 0.7188, 0.2773, 0.562], ["Zn", 0.0161, 0.6766, 0.7069], ["O", 0.5369, 0.8339, 0.8202], ["Zn", 0.8371, 0.4057, 0.516], ["O", 0.3174, 0.5096, 0.2212], ["O", 0.2436, 0.0462, 0.3368], ["O", 0.8576, 0.0662, 0.6702], ["O", 0.381, 0.7263, 0.6375], ["O", 0.3984, 0.3041, 0.7882], ["O", 0.4718, 0.0999, 0.8322], ["O", 0.0587, 0.7367, 0.3578], ["O", 0.2514, 0.3072, 0.379], ["N", 0.2237, 0.5412, 0.8089], ["Zn", 0.4519, 0.2241, 0.6851], ["Zn", 0.4378, 0.0049, 0.4095], ["O", 0.8793, 0.5615, 0.5427], ["Zn", 0.2021, 0.5378, 0.506], ["O", 0.9985, 0.1198, 0.3406], ["Zn", 0.713, 0.5381, 0.5334], ["O", 0.9832, 0.9243, 0.4061], ["O", 0.0829, 0.8526, 0.7269], ["O", 0.2873, 0.1274, 0.7144], ["Zn", 0.0208, 0.5768, 0.598], ["O", 0.7256, 0.7625, 0.3045], ["O", 0.6791, 0.5178, 0.7624], ["N", 0.3029, 0.9103, 0.6559], ["O", 0.4263, 0.7549, 0.7371], ["Zn", 0.0328, 0.2008, 0.6983], ["Ti", 0.2513, 0.9645, 0.7113], ["Zn", 0.527, 0.8736, 0.5113], ["N", 0.1515, 0.6276, 0.5492], ["O", 0.2864, 0.8138, 0.2682], ["Ti", 0.9146, 0.0246, 0.3926], ["O", 0.9138, 0.1107, 0.4454], ["O", 0.9623, 0.5619, 0.8369], ["O", 0.8694, 0.8389, 0.5058], ["O", 0.2049, 0.2195, 0.2768], ["Zn", 0.4154, 0.726, 0.4222], ["O", 0.2481, 0.4198, 0.9012], ["O", 0.7325, 0.842, 0.7735], ["O", 0.4544, 0.3802, 0.6779], ["O", 0.414, 0.9089, 0.5521], ["Zn", 0.3173, 0.2013, 0.3723], ["O", 0.3222, 0.2105, 0.596], ["O", 0.0068, 0.7063, 0.6354], ["Ti", 0.7309, 0.7711, 0.5479], ["Zn", 0.4653, 0.9882, 0.6193], ["Zn", 0.5811, 0.493, 0.6283], ["Zn", 0.6984, 0.0319, 0.432], ["O", 0.4349, 0.1738, 0.412], ["Zn", 0.8692, 0.3597, 0.8425], ["O", 0.726, 0.3672, 0.8185], ["O", 0.3055, 0.7403, 0.3683], ["Ti", 0.6017, 0.4251, 0.2949], ["Zn", 0.27, 0.3534, 0.4487], ["Ti", 0.1933, 0.5098, 0.7397], ["Zn", 0.5331, 0.0793, 0.7657], ["Zn", 0.9611, 0.4279, 0.7033], ["Zn", 0.1528, 0.0383, 0.2712], ["Ti", 0.1165, 0.2842, 0.3192], ["Zn", 0.7424, 0.1254, 0.6891], ["O", 0.2557, 0.9804, 0.8986], ["O", 0.0659, 0.0936, 0.7397], ["O", 0.842, 0.7783, 0.6971], ["Zn", 0.0586, 0.6984, 0.5186], ["O", 0.5055, 0.4272, 0.2473], ["O", 0.0484, 0.3203, 0.2677], ["Zn", 0.1708, 0.5516, 0.3543], ["O", 0.7912, 0.2336, 0.2849], ["O", 0.5654, 0.394, 0.5627], ["O", 0.6674, 0.3652, 0.4594], ["N", 0.1431, 0.6277, 0.7241], ["Ti", 0.7391, 0.9344, 0.6302], ["O", 0.0166, 0.72, 0.4538], ["O", 0.2694, 0.8924, 0.4399], ["Ti", 0.6298, 0.786, 0.3442], ["O", 0.9048, 0.1978, 0.5596], ["Zn", 0.1253, 0.0235, 0.8843], ["Ti", 0.4616, 0.6556, 0.67], ["Ti", 0.8169, 0.5541, 0.8175], ["Zn", 0.3106, 0.387, 0.6508], ["Zn", 0.9923, 0.9482, 0.6966], ["O", 0.6442, 0.639, 0.5025], ["O", 0.1706, 0.2602, 0.8146], ["Zn", 0.0327, 0.9427, 0.5281], ["Zn", 0.362, 0.7148, 0.812], ["Zn", 0.5357, 0.2787, 0.8103], ["Zn", 0.394, 0.4822, 0.3525], ["Ti", 0.2218, 0.168, 0.7774], ["O", 0.0766, 0.5609, 0.2909], ["Zn", 0.1563, 0.8717, 0.6147], ["O", 0.3058, 0.0514, 0.2359], ["O", 0.5157, 0.1702, 0.6285], ["O", 0.7685, 0.6363, 0.4031], ["O", 0.0937, 0.991, 0.6358], ["N", 0.1353, 0.2682, 0.6357], ["Zn", 0.3078, 0.7355, 0.5771], ["O", 0.6427, 0.8509, 0.5615], ["Ti", 0.1529, 0.384, 0.8444], ["H", 0.8278, 0.1834, 0.2753], ["H", 0.0319, 0.8426, 0.2262], ["H", 0.2901, 0.966, 0.2322], ["H", 0.3899, 0.5781, 0.2369], ["H", 0.2605, 0.9339, 0.9266], ["H", 0.2354, 0.4692, 0.9259], ["H", 0.7032, 0.5064, 0.899], ["H", 0.5909, 0.8322, 0.8455]]}, "structure_after_r2scan": {"lattice_angstrom": [[12.271, 0.0, 0.0], [-6.135, 10.627, 0.0], [0.0, 0.0, 26.953]], "sites_fractional": [["Mo", 0.1623, 0.7106, 0.075], ["Te", 0.8294, 0.3728, 0.0075], ["Te", 0.8296, 0.3732, 0.1423], ["Mo", 0.3339, 0.0437, 0.0752], ["Te", 0.9975, 0.7075, 0.0067], ["Te", 0.9971, 0.7071, 0.1424], ["Mo", 0.1592, 0.2087, 0.074], ["Te", 0.83, 0.8732, 0.0065], ["Te", 0.8292, 0.8729, 0.1416], ["Mo", 0.3351, 0.5438, 0.0747], ["Te", 0.9959, 0.2075, 0.0061], ["Te", 0.9954, 0.206, 0.1427], ["Mo", 0.4967, 0.8711, 0.0741], ["Te", 0.1627, 0.541, 0.0102], ["Te", 0.1623, 0.5399, 0.1398], ["Mo", 0.4991, 0.3703, 0.0755], ["Te", 0.1621, 0.0408, 0.0097], ["Te", 0.1603, 0.0408, 0.1399], ["Mo", 0.6634, 0.7095, 0.0741], ["Te", 0.3336, 0.374, 0.0086], ["Te", 0.3301, 0.3725, 0.1388], ["Mo", 0.8346, 0.0412, 0.0741], ["Te", 0.4975, 0.7071, 0.0064], ["Te", 0.4992, 0.7089, 0.1418], ["Mo", 0.6621, 0.209, 0.0749], ["Te", 0.3308, 0.875, 0.0088], ["Te", 0.3325, 0.8753, 0.1412], ["Mo", 0.8354, 0.5416, 0.0746], ["Te", 0.4972, 0.2071, 0.0071], ["Te", 0.4979, 0.2066, 0.1436], ["Mo", 0.9925, 0.8692, 0.0744], ["Te", 0.6651, 0.5397, 0.0092], ["Te", 0.6671, 0.5427, 0.141], ["Mo", 0.9925, 0.3685, 0.0748], ["Te", 0.6648, 0.0414, 0.0086], ["Te", 0.6646, 0.04, 0.1403], ["Zn", 0.7601, 0.3436, 0.6279], ["O", 0.6231, 0.8265, 0.6734], ["Zn", 0.0278, 0.8683, 0.7942], ["O", 0.7048, 0.449, 0.6614], ["Ti", 0.7376, 0.7041, 0.7468], ["Zn", 0.1181, 0.6298, 0.8022], ["Zn", 0.4614, 0.546, 0.4947], ["N", 0.1349, 0.3537, 0.4843], ["O", 0.0816, 0.1026, 0.5362], ["O", 0.1179, 0.5758, 0.4267], ["O", 0.8712, 0.7209, 0.7937], ["O", 0.1495, 0.8808, 0.5432], ["Zn", 0.8232, 0.6977, 0.2763], ["O", 0.0567, 0.3516, 0.7294], ["O", 0.5192, 0.4263, 0.3507], ["N", 0.974, 0.3005, 0.8565], ["Zn", 0.9983, 0.1821, 0.4986], ["Ti", 0.3088, 0.9608, 0.831], ["Zn", 0.0198, 0.3119, 0.6031], ["Zn", 0.3582, 0.4001, 0.2409], ["O", 0.3213, 0.5071, 0.7004], ["O", 0.7675, 0.5263, 0.2952], ["Zn", 0.0848, 0.7068, 0.2809], ["O", 0.4621, 0.5573, 0.6181], ["O", 0.5672, 0.6284, 0.7238], ["Ti", 0.5945, 0.8488, 0.7474], ["O", 0.7181, 0.6417, 0.5908], ["O", 0.6575, 0.0432, 0.6171], ["O", 0.3793, 0.641, 0.4909], ["Ti", 0.7156, 0.3995, 0.7241], ["O", 0.5, 0.7773, 0.2979], ["O", 0.5566, 0.2361, 0.3033], ["O", 0.4278, 0.1449, 0.513], ["Ti", 0.4677, 0.2284, 0.5737], ["Zn", 0.882, 0.7626, 0.4401], ["O", 0.0289, 0.3475, 0.3632], ["O", 0.2549, 0.4749, 0.3236], ["Zn", 0.0609, 0.8872, 0.3383], ["Zn", 0.2952, 0.7607, 0.6906], ["Zn", 0.4804, 0.4491, 0.7428], ["Ti", 0.3813, 0.8192, 0.3146], ["O", 0.3509, 0.9493, 0.7595], ["O", 0.6697, 0.0642, 0.5009], ["Zn", 0.0396, 0.3754, 0.4321], ["Zn", 0.6404, 0.1436, 0.3241], ["Ti", 0.4873, 0.2704, 0.4616], ["Zn", 0.8641, 0.7289, 0.6297], ["Zn", 0.9263, 0.3709, 0.3085], ["O", 0.6635, 0.1396, 0.3968], ["O", 0.873, 0.3252, 0.4614], ["N", 0.1838, 0.0148, 0.8134], ["Zn", 0.9626, 0.1517, 0.8773], ["O", 0.8839, 0.5176, 0.7385], ["O", 0.5663, 0.2392, 0.7377], ["O", 0.8275, 0.4018, 0.3653], ["O", 0.8387, 0.8783, 0.6022], ["O", 0.5259, 0.8894, 0.4377], ["O", 0.466, 0.9875, 0.3347], ["O", 0.9883, 0.0322, 0.9021], ["O", 0.51, 0.6398, 0.3859], ["O", 0.7359, 0.5611, 0.8719], ["Zn", 0.3128, 0.9491, 0.5081], ["Ti", 0.7526, 0.3036, 0.4173], ["N", 0.0009, 0.8067, 0.2717], ["O", 0.9515, 0.4118, 0.6276], ["Zn", 0.8601, 0.5746, 0.3604], ["Zn", 0.1758, 0.5002, 0.2551], ["Zn", 0.3965, 0.0838, 0.3014], ["N", 0.4433, 0.3966, 0.4594], ["Ti", 0.1474, 0.1375, 0.5988], ["Zn", 0.5924, 0.5263, 0.4133], ["Ti", 0.1448, 0.7345, 0.4152], ["O", 0.2575, 0.7919, 0.8324], ["O", 0.7808, 0.2891, 0.6972], ["O", 0.7322, 0.9179, 0.3674], ["Ti", 0.7335, 0.1365, 0.5574], ["O", 0.6333, 0.0127, 0.7406], ["O", 0.7219, 0.2794, 0.5618], ["Zn", 0.0145, 0.6744, 0.7062], ["O", 0.5349, 0.829, 0.8192], ["Zn", 0.8389, 0.4031, 0.514], ["O", 0.3413, 0.5489, 0.2302], ["O", 0.2294, 0.0385, 0.3327], ["O", 0.8567, 0.0634, 0.6686], ["O", 0.3768, 0.7191, 0.6359], ["O", 0.3958, 0.3031, 0.7858], ["O", 0.4698, 0.0977, 0.8323], ["O", 0.0509, 0.72, 0.3583], ["O", 0.2397, 0.291, 0.3813], ["N", 0.2218, 0.5368, 0.8079], ["Zn", 0.4499, 0.2207, 0.6838], ["Zn", 0.4523, 0.9953, 0.4101], ["O", 0.8794, 0.5599, 0.5384], ["Zn", 0.19, 0.5206, 0.5077], ["O", 1.0, 0.1137, 0.3331], ["Zn", 0.7126, 0.5359, 0.5313], ["O", 0.9656, 0.9066, 0.3922], ["O", 0.0831, 0.8512, 0.7263], ["O", 0.2867, 0.1232, 0.7142], ["Zn", 0.0148, 0.5732, 0.5975], ["O", 0.688, 0.7139, 0.2983], ["O", 0.6772, 0.5155, 0.7614], ["N", 0.3046, 0.9099, 0.6563], ["O", 0.4236, 0.7483, 0.7357], ["Zn", 0.0346, 0.1998, 0.6954], ["Ti", 0.2531, 0.9615, 0.7126], ["Zn", 0.5314, 0.8779, 0.511], ["N", 0.1457, 0.6185, 0.5489], ["O", 0.2684, 0.7951, 0.2695], ["Ti", 0.9048, 0.0117, 0.3821], ["O", 0.893, 0.084, 0.44], ["O", 0.9591, 0.5554, 0.8352], ["O", 0.8682, 0.8366, 0.5023], ["O", 0.2306, 0.2573, 0.2757], ["Zn", 0.4135, 0.7112, 0.4234], ["O", 0.2293, 0.4158, 0.9042], ["O", 0.7288, 0.8364, 0.772], ["O", 0.4514, 0.3758, 0.675], ["O", 0.4135, 0.903, 0.5519], ["Zn", 0.2961, 0.177, 0.3768], ["O", 0.3173, 0.2064, 0.5929], ["O", 0.0058, 0.7053, 0.6345], ["Ti", 0.7315, 0.7706, 0.5452], ["Zn", 0.4647, 0.985, 0.6185], ["Zn", 0.5825, 0.4921, 0.6268], ["Zn", 0.7068, 0.0214, 0.4327], ["O", 0.426, 0.1602, 0.4107], ["Zn", 0.8648, 0.3547, 0.8382], ["O", 0.7233, 0.3633, 0.8136], ["O", 0.3023, 0.7278, 0.3703], ["Ti", 0.5971, 0.4035, 0.2968], ["Zn", 0.2633, 0.3427, 0.4511], ["Ti", 0.1955, 0.5078, 0.738], ["Zn", 0.5329, 0.0763, 0.7664], ["Zn", 0.9628, 0.4276, 0.702], ["Zn", 0.2007, 0.0959, 0.2666], ["Ti", 0.1149, 0.2868, 0.319], ["Zn", 0.7424, 0.1225, 0.6893], ["O", 0.2479, 0.9715, 0.8989], ["O", 0.0667, 0.0941, 0.7385], ["O", 0.8433, 0.7791, 0.6958], ["Zn", 0.0611, 0.6944, 0.5164], ["O", 0.5177, 0.415, 0.2447], ["O", 0.0498, 0.3212, 0.2658], ["Zn", 0.1584, 0.5446, 0.3561], ["O", 0.7868, 0.211, 0.2849], ["O", 0.5653, 0.392, 0.5617], ["O", 0.6612, 0.3536, 0.4572], ["N", 0.1404, 0.6223, 0.7223], ["Ti", 0.7387, 0.9339, 0.6284], ["O", 0.0293, 0.743, 0.4548], ["O", 0.2864, 0.8854, 0.4406], ["Ti", 0.6134, 0.7637, 0.3386], ["O", 0.8985, 0.1846, 0.5578], ["Zn", 0.1252, 0.0231, 0.8841], ["Ti", 0.4616, 0.6524, 0.6677], ["Ti", 0.8149, 0.5507, 0.8163], ["Zn", 0.3085, 0.3835, 0.6477], ["Zn", 0.9947, 0.9479, 0.6955], ["O", 0.6406, 0.6358, 0.5016], ["O", 0.1693, 0.2553, 0.8163], ["Zn", 0.0324, 0.9316, 0.526], ["Zn", 0.3604, 0.7107, 0.8115], ["Zn", 0.5308, 0.2749, 0.8089], ["Zn", 0.3841, 0.4617, 0.3548], ["Ti", 0.2202, 0.1658, 0.7769], ["O", 0.0654, 0.5436, 0.2917], ["Zn", 0.1583, 0.8723, 0.6148], ["O", 0.3048, 0.0349, 0.2381], ["O", 0.5141, 0.1682, 0.6266], ["O", 0.768, 0.6181, 0.4055], ["O", 0.0909, 0.9896, 0.6335], ["N", 0.1331, 0.2659, 0.632], ["Zn", 0.3064, 0.7285, 0.5741], ["O", 0.6459, 0.8546, 0.5585], ["Ti", 0.148, 0.3801, 0.844], ["H", 0.8249, 0.1616, 0.2758], ["H", 0.0253, 0.8611, 0.2403], ["H", 0.271, 0.9439, 0.2399], ["H", 0.4012, 0.6184, 0.2507], ["H", 0.2501, 0.9243, 0.9272], ["H", 0.1928, 0.4394, 0.9309], ["H", 0.7227, 0.5218, 0.9039], ["H", 0.5899, 0.8265, 0.844]]}, "definitions": "The barrier for holes is the channel's valence edge less the insulator's, and that for electrons is the insulator's conduction edge less the channel's. By our own rule, the glass's valence edge passes over one filled level for every 20 anions, which in oxides usually puts it 0.2 to 0.7 eV under the highest, and with nitrogen can put it further. Its conduction edge passes over up to as many empty levels that are spread over fewer than ten atoms.", "run_times": ["r²SCAN and HSE06 on the channel in our DFT code, 2 runs (3 to 12 atoms): 17 to 235 s each on 16 vCPUs (AMD EPYC, Intel Xeon).", "melt, quench and vibrations of the glass with PET-MAD, 6 runs (127 atoms): 1,674 to 3,552 s each on 4 vCPUs (AMD EPYC, Intel Xeon).", "r²SCAN relaxation of the glass in our DFT code, 6 runs (127 atoms): 300 to 844 s each on 16 vCPUs (AMD EPYC, Intel Xeon).", "levels of the glass in our DFT code, once with HSE06 and twice with dielectric-dependent PBE0, 6 runs (127 atoms): 489 to 1,199 s each on 16 vCPUs (AMD EPYC, Intel Xeon).", "melt and quench of the film with PET-MAD, 16 runs (184 atoms): 2,825 to 3,711 s each on 4 vCPUs (AMD EPYC).", "relaxation of the sheet on the film with PET-MAD and D3, 16 runs (220 atoms): 609 to 1,200 s each on 4 vCPUs (AMD EPYC).", "r²SCAN+rVV10 relaxation of the stack in our DFT code, 16 runs (220 atoms): 137 to 630 s each on 16 vCPUs (AMD EPYC, Intel Xeon)."]}